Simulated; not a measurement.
{"formula": "Sc3Al5O12", "space_group": "Ia-3d", "property": "spin–orbit splittings at the band edges", "method": {"name": "r²SCAN with spin–orbit coupling", "program": "dft", "known_error": "In our tests on 11 semiconductors with no atom heavier than tellurium, r²SCAN's split-off energies were typically 5% under the measured ones (in Carrier and Wei, arXiv:cond-mat/0403409), while its gaps are usually too narrow, and its spin splittings have had only one test against measurement (Sakano et al., arXiv:1205.3005)."}, "notes": ["The bands, and so the gap, were made self-consistent with spin–orbit coupling, with no atom moved.", "The crystal has an inversion, which with time reversal keeps every level twofold, so no band's spins are split.", "The remaining notes are on the crystal's structure and ground state.", "The gap in r²SCAN is typically 20 to 30% too narrow, by our tests."], "structure": {"cell": {"a": 11.671}, "sites": [["Sc", "24c", 0.125, 0, 0.25], ["Al", "16a", 0, 0, 0], ["Al", "24d", 0.375, 0, 0.25], ["O", "96h", 0.0273, 0.0547, 0.6508]], "relaxed_in": "r²SCAN", "starting_structure": "a calculated one from the Alexandria database"}, "values": {"r²SCAN_gap_without_the_coupling_eV": 4.53, "r²SCAN_gap_with_the_coupling_eV": 4.53, "valence_top_at": "H", "conduction_bottom_at": "Γ", "valence_spin_splitting_meV": 0, "valence_spin_splitting_coefficient_α_eV_Å": 0, "conduction_spin_splitting_meV": 0, "conduction_spin_splitting_coefficient_α_eV_Å": 0}, "ground_state": {"method": "r²SCAN", "program": "dft", "energy_above_hull_meV_per_atom": 27, "magnetic_order": "none"}, "notes_on_the_results": {"notes": ["Without the coupling, neither edge is a threefold level that lies clear of the other bands, so no split-off energy is given."]}, "run_times": {"this_property": ["r²SCAN+SOC single point with band energies (80 atoms, 3×3×3 k-mesh, with a search for the band edges over many further k-points): 48 s on 16 vCPUs (AMD EPYC)."]}}